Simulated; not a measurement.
{"formula": "Cs3AgCu2Cl8", "space_group": "C2/m", "property": "refractive index and optical absorption", "method": {"name": "r²SCAN+rVV10 by independent particles, moved to HSE06's gap, without excitons, local fields, phonons or spin–orbit coupling", "program": "dft", "known_error": "Our tests don't cover a spectrum that fails its checks."}, "notes": ["The remaining notes are on the crystal's structure and ground state.", "r²SCAN binds monovalent Cu in halides too weakly against divalent Cu and the metal, by 0.3 to 0.5 eV for each Cu atom in our tests against measurement. So it makes the real CuCl, CuBr and CuI unstable, and halides with less Cu too stable.", "Without a U, the gap in r²SCAN+rVV10 of a compound with moments on an open d shell can be several times too narrow.", "r²SCAN+rVV10 can choose the wrong magnetic order, or give one to a crystal that really has none."], "caution": "Some of these results are doubtful; see the notes after them.", "values": {"refractive_index_at_589_nm": null, "onset_of_direct_absorption_at_1_per_μm_eV": null}, "structure": {"cell": {"a": 22.242, "b": 7.082, "c": 12.267, "beta": 122.42}, "sites": [["Cs", "2a", 0, 0, 0], ["Cs", "2d", 0, 0.5, 0.5], ["Cs", "4i", 0.1829, 0, 0.5177], ["Cs", "4i", 0.3164, 0, 0.9804], ["Ag", "4i", 0.2544, 0, 0.2552], ["Cu", "4i", 0.1061, 0, 0.7802], ["Cu", "4i", 0.3912, 0, 0.7238], ["Cl", "4i", 0.0073, 0, 0.3589], ["Cl", "4i", 0.164, 0, 0.9957], ["Cl", "4i", 0.3415, 0, 0.5086], ["Cl", "4i", 0.4931, 0, 0.1717], ["Cl", "8j", 0.1598, 0.2516, 0.7459], ["Cl", "8j", 0.1635, 0.2473, 0.247]], "relaxed_in": "r²SCAN+rVV10", "starting_structure": "a calculated one from the Alexandria database"}, "ground_state": {"method": "r²SCAN+rVV10", "program": "dft", "energy_above_hull_meV_per_atom": 39, "magnetic_order": "antiferromagnetic"}, "notes_on_the_results": {"notes": ["The unshifted direct gap is under 0.15 eV. The dipoles grow as one over that gap, and a shift doesn't shrink them, so the absorption near the edge can be far too high. So none of the figures in these notes is given as a value.", "Optical spectrum by independent particles, in the DFT code with r²SCAN+rVV10, without excitons, local fields, phonons or spin–orbit coupling. Every transition is moved up by 0.89 eV, which makes the least direct gap 1.03 eV, as in HSE06. That is also its band gap.", "The transition across r²SCAN+rVV10's least direct gap is weak: its Kane energy 2|p|²/m is 0.13 eV, as a mean over polarisations. No transition at that point up to 3.0 eV higher has a mean Kane energy of 1 eV. But absorption is strong just above that gap, from transitions at other k-points, so this one doesn't describe the edge, which is given no Kane energy.", "Averaged over polarisations, absorption reaches 1 per μm (10⁴ cm⁻¹) at 1.03 eV, which is at the band gap of 1.03 eV, and 10 per μm at 1.03 eV. At 589 nm (2.10 eV) it is 27 per μm.", "The polarisations' onsets lie close together: their spread, from where one reaches 1 per μm to where all do, is 0.02 eV.", "Up to 8 eV, the mean ε₂, smoothed by 0.1 eV, has peaks of 26 at 1.3 eV, 1.7 at 2.9 eV, 0.88 at 6.1 eV and 1.3 at 7.1 eV.", "With the ions held, the mean permittivity is 9.90 in the static limit, for a long-wave index of 3.15 and a birefringence of 0.972. At 589 nm the mean refractive index is 0.33 (0.26 at 4° from c, 0.29 along b and 0.71 nearly perpendicular to the bc plane), with a birefringence of 0.448. That photon's energy lies above the direct gap, so the index there is the real part of a complex one, and can change fast with the wavelength. The mean index rises by 0.3326 from 656 to 486 nm, for an Abbe number of -2.0, which doesn't count, since the crystal absorbs at or near those wavelengths.", "Sunlight (AM1.5G) offers 46.6 mA/cm² above the band gap of 1.03 eV, of which a film 500 nm thick on a mirror, with no reflection at its front, absorbs 46.3. With only the radiative loss of a perfect absorber with that gap, the film's efficiency would be 31.6%.", "The shift exceeds the gap that it corrects, so the strength of the absorption near the edge is uncertain. In a magnet one shift for all transitions is crude, and those within an ion's own shell, which colour many such crystals, are missing.", "The remaining notes are on the crystal's structure and ground state.", "The crystal's relaxation began in space group P-3m1 with 14 atoms in the primitive cell, and didn't keep that symmetry.", "Against the structure on which the magnetic orders were first compared, the lowest one's relaxation strains the crystal by up to 1.1% and shifts atoms by up to 0.22 Å."]}, "run_times": {"this_property": ["HSE06 single point with band energies (56 atoms, 5 k-points, bands at 3 k-points, spin-polarised): 5.7 min on 32 vCPUs (Intel Xeon).", "r²SCAN+rVV10 single point with independent-particle optics (56 atoms, 96 k-points, 565 bands, k·p interpolation between the k-points, spin-polarised): 25 min on 16 vCPUs (Intel Xeon).", "r²SCAN+rVV10 single point with independent-particle optics (56 atoms, 96 k-points, 1 k-point for the optics, 71 empty bands, spin-polarised): 32 min on 16 vCPUs (Intel Xeon).", "Together these used 18 vCPU-hours."]}}